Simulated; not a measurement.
{"formula": "CoPtSb6", "space_group": "C2/m", "property": "relaxed structure and formation energy", "method": {"name": "r²SCAN+rVV10", "program": "dft", "known_error": "On compounds with a large volume per atom in our tests, it missed measured formation enthalpies by 0.06 eV per atom and volumes by 1.7% on average. Its competing phases and elements may have used any of our builds. Put on one zero, their energies agreed within 0.13 meV per atom in nine of ten, but about one magnetic run in fifty ended in another state."}, "notes": ["A learned potential took the relaxation's first steps, and DFT finished it. No distortion of lower symmetry was looked for, except any that an order of spins or orbitals brings, so the crystal may be unstable against one.", "The values with spin–orbit coupling rest on a further run, with no atom moved and the spins started along c. All the others leave it out.", "The hull is built from a list of measured and predicted phases of these elements, in the same method. Most of those were relaxed by a learned potential and then loosely by DFT, which in a few left the potential's cell as it was.", "In our tests the cohesive energies of 22 transition metals missed by 0.4 eV per atom on average, and a compound carries its elements' errors in proportion.", "The states at the Fermi level are averaged over about 0.1 eV.", "A label such as Sb1 counts that element's sites, in the structure's order.", "Our list of phases has no other structure of this formula, so none was compared.", "r²SCAN puts the magnetic metals Cr, Fe and Co too low in energy beside many of their compounds, so one that has been made can seem unstable, most of all where that element is among its competing phases. In our tests, the formation energies of CoSb, Co₂P, Zr₂Co, HfCo₂, FeGe, FeSi and Cr₃Si lay about 0.1 to 0.2 eV per atom above measured ones, but those of Pt's alloys with Cr or Fe (CrPt₃, FePt, FePt₃ and Fe₃Pt) lay about as far below.", "r²SCAN+rVV10 can give a metal moments that are too large, or that the real one lacks, and can choose the wrong order."], "values": {"formation_energy_eV_per_atom": -0.223, "energy_above_hull_meV_per_atom": 51, "cohesive_energy_eV_per_atom": 3.71, "band_gap_eV": 0.0, "states_at_fermi_level_per_eV_per_atom": 0.41, "unenhanced_sommerfeld_coefficient_mJ_per_K2_per_mol_of_atoms": 0.97, "density_g_per_cm3": 8.26, "volume_Å3_per_atom": 24.73, "magnetic_order": "ferromagnetic", "kind_of_order_is_decided_in_this_method": true, "net_moment_μB_per_formula_unit": 0.82, "formation_energy_with_spin_orbit_eV_per_atom": -0.215, "band_gap_with_spin_orbit_eV": 0.0, "states_at_fermi_level_with_spin_orbit_per_eV_per_atom": 0.41, "dimensions_of_bonding": 3, "is_polar": false, "nearest_neighbours_Å": {"Co–Sb": 2.53, "Pt–Sb": 2.65}, "neighbours": {"Co": "6 Sb (4 at 2.53 and 2 at 2.56 Å) [octahedron, angles 84 to 96°]", "Pt": "6 Sb (2 at 2.65 and 4 at 2.68 Å) [octahedron, angles 83 to 97°]", "Sb1": "2 Pt at 2.65 Å and 2 Sb at 2.88 and 2.98 Å", "Sb2": "2 Co at 2.56 Å (129° apart) and 2 Sb at 2.88 and 2.98 Å", "Sb3": "1 Co at 2.53 Å, 1 Pt at 2.68 Å and 2 Sb at 2.88 and 2.99 Å", "Sb4": "1 Co at 2.53 Å, 1 Pt at 2.68 Å and 2 Sb at 2.88 and 2.99 Å"}, "lowest_mixture_of_other_formulas": [{"formula": "CoSb3", "space_group": "Im-3", "share_of_atoms": 0.5, "formation_energy_eV_per_atom": -0.152, "structure_is_from": "the Materials Project"}, {"formula": "PtSb2", "space_group": "Pa-3", "share_of_atoms": 0.375, "formation_energy_eV_per_atom": -0.53, "structure_is_from": "the Materials Project"}, {"formula": "Sb", "share_of_atoms": 0.125}], "energy_above_that_mixture_meV_per_atom": 51}, "structure": {"cell": {"a": 13.071, "b": 9.245, "c": 9.251, "beta": 134.93}, "sites": [["Co", "4e", 0.25, 0.25, 0], ["Pt", "4f", 0.25, 0.25, 0.5], ["Sb", "4i", 0.1501, 0, 0.3022], ["Sb", "4i", 0.1603, 0, 0.9899], ["Sb", "8j", 0.0091, 0.3385, 0.6644], ["Sb", "8j", 0.1612, 0.3444, 0.1522]], "relaxed_in": "r²SCAN+rVV10", "before_relaxation": {"source": "a calculated one from the Alexandria database", "space_group": "C2/m", "cell": {"a": 13.17, "b": 9.323, "c": 9.347, "beta": 134.78}, "sites": [["Co", "4e", 0.25, 0.25, 0], ["Pt", "4f", 0.25, 0.25, 0.5], ["Sb", "4i", 0.1512, 0, 0.3023], ["Sb", "4i", 0.1612, 0, 0.9897], ["Sb", "8j", 0.0101, 0.3383, 0.6665], ["Sb", "8j", 0.1611, 0.343, 0.1516]]}}, "notes_on_the_results": {"notes": ["The formation energy is relative to ferromagnetic fcc Co (lower in r²SCAN+rVV10 than its usual form), fcc Pt and rhombohedral Sb.", "The relaxed crystal is itself among the listed phases, one from Alexandria."]}, "run_times": {"relaxation_and_ground_state": ["The learned potential PET-OMat, first guess at the structure, which DFT may not use (16 atoms): 10 s on 4 vCPUs (AMD EPYC).", "r²SCAN+rVV10 single point, 13 runs: from 9 s (16 atoms, 3×3×3 k-mesh, spin-polarised) to 3.2 min (32 atoms, 108 k-points, spin-polarised) on 16 vCPUs, summing to 10 min.", "r²SCAN+rVV10 relaxation, 2 runs (spin-polarised): 37 s (16 atoms, 105 k-points, 5 steps) and 43 s (32 atoms, 54 k-points, 4 steps) on 16 vCPUs (AMD EPYC).", "r²SCAN+rVV10 single point, 5 runs (spin-polarised, light settings): from 62 s (32 atoms, 50 k-points) to 12 min (32 atoms, 48 k-points) on 16 vCPUs, summing to 20 min.", "r²SCAN+rVV10 relaxation (32 atoms, 48 k-points, spin-polarised, 5 steps): 5.2 min on 16 vCPUs (AMD EPYC).", "r²SCAN+rVV10 single point with band energies, 3 runs (16 atoms, 6×6×6 k-mesh, spin-polarised): from 50 s (bands at 20 k-points) to 1.9 min (bands at 171 k-points) on 16 vCPUs, summing to 3.9 min.", "r²SCAN+rVV10 single point with density of states (16 atoms, 60 k-points, 480-point k-mesh for the density of states, spin-polarised): 31 s on 16 vCPUs (AMD EPYC).", "r²SCAN+rVV10+SOC single point with density of states (16 atoms, 60 k-points, 480-point k-mesh for the density of states): 2.4 min on 16 vCPUs (Intel Xeon).", "Together these used 12 vCPU-hours."]}}